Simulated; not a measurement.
{"formula": "PbZrO3", "space_group": "P2_1/c", "property": "Seebeck coefficient against doping and temperature", "of": {"carriers": "electrons"}, "method": {"name": "Boltzmann equation at a constant relaxation time, on r²SCAN's bands with spin–orbit coupling", "program": "The DFT code and BoltzTraP2 26.3.1", "known_error": "In our only tests with gaps over 1 eV in r²SCAN, on three oxides and TiCoSb, whose gaps reach 2.2 eV, it fell short of all 14 measured coefficients, typically by a third."}, "notes": ["BoltzTraP2 interpolated the bands from 268 k-points that symmetry leaves distinct, and misses further points near the edges by about 1 meV.", "Each mass is that of one parabolic band with as many electrons and the same conductivity or Seebeck coefficient.", "The values without an axis are for grains of all orientations side by side. In so low a symmetry the axes are the conductivity's principal ones, which are found anew at each doping and temperature.", "While one sign of carrier conducts, the coefficient depends on how the relaxation time changes with energy, and not on its length. The second set of values has scattering in proportion to the density of states, which in doped crystals missed measurements by more, nearly always falling short, and sometimes had the wrong sign.", "The highest power factor is sought among the dopings of 10¹⁷ to 10²¹ per cm³ that give the coefficient the carriers' own sign, and leave the Fermi level within 0.5 eV of the gap.", "Doping only moves the Fermi level in the static crystal's bands, which is crude at 10²¹ per cm³. Phonon drag and polarons are left out, and whether the crystal can be so doped or so heated isn't calculated.", "The remaining notes are on the crystal's structure and ground state.", "The gap in r²SCAN is typically 20 to 30% too narrow, by our tests.", "With spin–orbit coupling a gap in r²SCAN is usually too narrow, so it needn't be nearer the real one than the gap without."], "caution": "The crystal's structure or ground state is in some doubt; see the notes after the results.", "structure": {"cell": {"a": 7.13, "b": 5.564, "c": 7.651, "beta": 98.37}, "sites": [["Pb", "4e", 0.1076, 0.2418, 0.1421], ["Zr", "4e", 0.4212, 0.743, 0.0788], ["O", "4e", 0.1504, 0.6442, 0.5758], ["O", "4e", 0.3155, 0.0755, 0.4554], ["O", "4e", 0.4572, 0.5822, 0.3315]], "relaxed_in": "r²SCAN", "starting_structure": "a calculated one from the Alexandria database"}, "values": {"net_doping_per_cm3": [1e+18, 1e+19, 1e+20, 1e+21], "seebeck_coefficient_microvolt_per_K": {"300 K": [-624, -426, -236, -80], "600 K": [-711, -513, -316, -131], "900 K": [-752, -553, -356, -162]}, "seebeck_coefficient_with_scattering_by_density_of_states_microvolt_per_K": {"300 K": [-542, -346, -165, -54], "600 K": [-656, -458, -265, -105], "900 K": [-715, -517, -321, -141]}, "seebeck_coefficient_by_axis_microvolt_per_K": {"best conducting": {"300 K": [-641, -443, -250, -83], "600 K": [-721, -523, -326, -138], "900 K": [-762, -564, -366, -173]}, "second": {"300 K": [-620, -423, -237, -92], "600 K": [-720, -522, -325, -138], "900 K": [-755, -556, -358, -160]}, "third": {"300 K": [-600, -402, -208, -34], "600 K": [-666, -468, -270, -85], "900 K": [-708, -510, -312, -122]}}, "conductivity_over_relaxation_time_1e18_per_ohm_m_s": {"300 K": [0.021, 0.21, 2.1, 16], "600 K": [0.017, 0.17, 1.7, 14], "900 K": [0.014, 0.14, 1.4, 13]}, "conductivity_over_relaxation_time_by_axis_1e18_per_ohm_m_s": {"best conducting": {"300 K": [0.027, 0.27, 2.7, 24], "600 K": [0.024, 0.24, 2.4, 21], "900 K": [0.021, 0.21, 2.1, 20]}, "second": {"300 K": [0.022, 0.22, 2.1, 18], "600 K": [0.018, 0.18, 1.8, 16], "900 K": [0.016, 0.16, 1.6, 14]}, "third": {"300 K": [0.015, 0.15, 1.4, 6.8], "600 K": [0.009, 0.089, 0.85, 5.4], "900 K": [0.0062, 0.061, 0.59, 4.4]}}, "fermi_level_above_the_conduction_band_bottom_eV": {"300 K": [-0.12, -0.06, 0.01, 0.11], "600 K": [-0.3, -0.18, -0.06, 0.09], "900 K": [-0.51, -0.33, -0.15, 0.06]}, "conductivity_mass_in_electron_masses": {"300 K": [1.3, 1.3, 1.4, 1.7], "600 K": [1.7, 1.7, 1.7, 2.0], "900 K": [2.0, 2.0, 2.0, 2.2]}, "seebeck_mass_in_electron_masses": {"300 K": [2.7, 2.8, 2.8, 2.8], "600 K": [2.7, 2.7, 2.7, 2.5], "900 K": [2.5, 2.5, 2.5, 2.3]}, "highest_power_factor_over_relaxation_time_1e10_W_per_m_K2_s": {"300 K": 14, "600 K": 27, "900 K": 34}, "doping_at_that_power_factor_per_cm3": {"300 K": 3e+20, "600 K": 6e+20, "900 K": 8e+20}, "seebeck_coefficient_at_that_power_factor_microvolt_per_K": {"300 K": -154, "600 K": -172, "900 K": -181}, "gap_of_these_bands_eV": 3.19}, "ground_state": {"method": "r²SCAN", "program": "dft", "energy_above_hull_meV_per_atom": 60, "magnetic_order": "none"}, "notes_on_the_results": {"notes": ["The bands have a gap of 3.19 eV, against a gap of 3.40 eV without spin–orbit coupling.", "Within 0.3 eV of their bottom, the conduction bands have minima at a point near k = (0, 0.35, 0) (2 valleys) and at a point near k = (0.5, 0.31, 0) (2 valleys, 0.03 eV higher). Here k is in the reciprocal axes of the conventional cell. Valleys with a barrier of under 15 meV between them count as one.", "The remaining notes are on the crystal's structure and ground state.", "Another structure of this formula, a measured one (COD 2003071) in space group Pbam, lies 26 meV per atom below the crystal."]}, "run_times": {"this_property": ["r²SCAN+SOC single point with band energies, 4 runs (20 atoms, 36 k-points): from 25 s (bands at 46 k-points) to 49 s (bands at 111 k-points) on 16 vCPUs (AMD EPYC), summing to 2.5 min.", "BoltzTraP2, band interpolation and Boltzmann transport (20 atoms, 13 bands, 268 irreducible k-points): 6 s on 4 vCPUs (AMD EPYC).", "BoltzTraP2, band interpolation and search for valleys (20 atoms, 13 bands, 268 irreducible k-points): 3 s on 4 vCPUs (AMD EPYC).", "Together these used 40 vCPU-minutes."]}}